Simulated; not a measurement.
{"formula": "CaMn3(P2O7)2", "space_group": "P2_1/c", "property": "electronic permittivity and Born charges", "method": {"name": "HSE06 perturbation theory, with the ions held, on the structure from r²SCAN+U (U = 1.7 eV on Mn), in its magnetic order", "program": "dft", "known_error": "In our tests of HSE06 on 15 magnetic insulators, beside four in which it gave no value or didn't finish, the electronic permittivity was typically 6% from the measured one, and no crystal's mean error was much over 10%, except in two compounds of Eu, whose values were 20 and 51% too high."}, "notes": ["The indices and the reflectance, at normal incidence, hold well below the gap and above the vibrations, and the polarisability is by Clausius and Mossotti's relation. A single permittivity is a mean over directions, and the single index and the reflectance follow from the mean electronic permittivity. The principal indices are listed lowest first, and the birefringence is their spread.", "Tensors have x along a and y in the plane of a and b, and a Born tensor is that of the atom at its site's listed position, with a row for each direction of the field. An element's sites are numbered in the structure's order.", "The structure's stability wasn't tested in HSE06.", "The remaining notes are on the crystal's structure and ground state.", "In our tests on oxides of divalent Mn or Ni, the gap in r²SCAN with a U was mostly too narrow, by up to 1.8 eV.", "r²SCAN+U can choose the wrong magnetic order, or give one to a crystal that really has none."], "caution": "The crystal's structure or ground state is in some doubt; see the notes after the results.", "structure": {"cell": {"a": 7.589, "b": 7.719, "c": 9.598, "beta": 111.56}, "sites": [["Ca", "2a", 0, 0, 0], ["Mn", "2b", 0.5, 0, 0], ["Mn", "4e", 0.3071, 0.1198, 0.4682], ["P", "4e", 0.1002, 0.0705, 0.706], ["P", "4e", 0.3707, 0.7054, 0.1898], ["O", "4e", 0.097, 0.5297, 0.799], ["O", "4e", 0.119, 0.1992, 0.5934], ["O", "4e", 0.1735, 0.6142, 0.1724], ["O", "4e", 0.2257, 0.1188, 0.8685], ["O", "4e", 0.3149, 0.6246, 0.6062], ["O", "4e", 0.4655, 0.5845, 0.113], ["O", "4e", 0.4802, 0.7173, 0.3573]], "relaxed_in": "r²SCAN+U (U = 1.7 eV on Mn)", "starting_structure": "a calculated one from the Materials Project"}, "values": {"electronic_permittivity": 2.8, "refractive_index": 1.67, "principal_refractive_indices": [1.666, 1.674, 1.683], "birefringence": 0.017, "reflectance_below_the_gap": 0.064, "electronic_polarisability_Å3_per_formula_unit": 23.4, "electronic_permittivity_tensor": [[2.8, 0, -0.01], [0, 2.78, 0], [-0.01, 0, 2.83]], "born_charges_e": [{"site": "Ca", "mean": 2.58, "tensor": [[2.59, 0.01, -0.13], [-0.18, 2.61, -0.09], [0.06, -0.03, 2.55]]}, {"site": "Mn1", "mean": 2.42, "tensor": [[2.39, -0.04, -0.05], [0.24, 2.38, -0.07], [-0.04, 0.17, 2.5]]}, {"site": "Mn2", "mean": 2.48, "tensor": [[2.57, 0.11, 0.14], [0.06, 2.42, -0.03], [0.03, 0.02, 2.46]]}, {"site": "P1", "mean": 3.49, "tensor": [[3.56, -0.27, -0.08], [0.22, 3.3, 0.12], [0.14, 0.01, 3.63]]}, {"site": "P2", "mean": 3.61, "tensor": [[3.38, -0.03, -0.07], [0.26, 3.65, -0.04], [-0.23, -0.02, 3.81]]}, {"site": "O1", "mean": -1.64, "tensor": [[-2.2, 0.43, -0.18], [0.33, -1.2, 0.18], [-0.28, 0.21, -1.53]]}, {"site": "O2", "mean": -1.64, "tensor": [[-1.48, 0, 0.32], [-0.23, -1.7, 0.49], [0.39, 0.46, -1.74]]}, {"site": "O3", "mean": -1.83, "tensor": [[-2.24, -1.11, 0.05], [-1.06, -2.16, 0.09], [0.05, 0.14, -1.1]]}, {"site": "O4", "mean": -1.81, "tensor": [[-1.51, 0.02, -0.29], [-0.12, -1.53, -0.38], [-0.47, -0.31, -2.39]]}, {"site": "O5", "mean": -1.71, "tensor": [[-1.52, 0.01, 0.04], [-0.02, -2.08, -0.7], [0.03, -0.58, -1.52]]}, {"site": "O6", "mean": -1.72, "tensor": [[-1.92, 0.3, 0.43], [0.13, -1.71, -0.43], [0.49, -0.47, -1.54]]}, {"site": "O7", "mean": -1.74, "tensor": [[-1.12, -0.16, -0.27], [-0.21, -1.48, -0.11], [-0.17, 0.08, -2.61]]}]}, "ground_state": {"method": "r²SCAN+U", "program": "dft", "energy_above_hull_meV_per_atom": 10, "magnetic_order": "ferrimagnetic", "kind_of_order_is_decided_in_this_method": false}, "notes_on_the_results": {"notes": ["The remaining notes are on the crystal's structure and ground state.", "The magnetic order is undecided, since the lowest states are too close to rank with confidence.", "The gap depends on the order: in r²SCAN+U and on the same k-points, another state, with opposed spins and no net moment, has a gap that is 0.08 eV wider."]}, "run_times": {"this_property": ["HSE06 single point (44 atoms, 6 k-points, spin-polarised): 34 s on 16 vCPUs (AMD EPYC).", "HSE06 DFPT permittivity and Born charges with their ground state (44 atoms, 6 k-points, further k-points of its own for the field's response, spin-polarised): 26 min on 32 vCPUs (Intel Xeon).", "Together these used 14 vCPU-hours."]}}